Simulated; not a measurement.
{"material": "LaZn₄ on 4H-SiC(000-1)", "family": "contacts to silicon carbide", "design": {"semiconductor": "4H-SiC", "face": "(000-1)", "contact": "LaZn4"}, "name": "LaZn₄ on 4H-SiC(000-1)", "semiconductor": "4H-SiC", "semiconductor_face": "(000-1)", "contact": "LaZn4", "contact_structure": "relaxed from COD 2018489", "contact_space_group": "Cmcm", "spin": "none, so any magnetic order is left out", "terminating_element": null, "segregated_element": null, "method": "Periodic cells of alternating semiconductor and contact, each with two interfaces and its own orientation of the contact, which takes the strain. The learned potential PET-MAD chose each cell's endings and arrangement. Our DFT code then relaxed all but the semiconductor's middle in r²SCAN (PAW, 480 eV). A barrier joins r²SCAN's Fermi level to the bulk's HSE06 band edges through the electrostatic potential in that middle, with spin–orbit coupling in the valence edge. It is the named face's, and the interface energy is the mean of that face's and the opposite one's. The interface energy is against the bulk semiconductor and the strained contact, whose strain energy is the learned potential's, at the chemical potentials given, which are in the middle of any range that is left free, and against the pure element for any added atoms. That with no reservoir has each cell at the potentials that favour it least, of those that the two crystals allow. A relaxation has settled once its forces are under 0.12 eV/Å and the next step promises under 0.03 eV, or once they are under 0.35 eV/Å and two steps have gained under 0.03 eV.", "check_against_measurements": {"summary": "This method failed its comparison with measurements on such contacts. Against 8 published barriers of cleanly laid or reacted contacts on bare 6H-SiC, it was 0.39 eV off (root mean square), and 0.18 eV too high on average. Seven more, on oxygen-covered 3C-SiC, were 0.71 eV too low. Over all 15, the difference between two contacts was 0.51 eV off, which is worse than the 0.41 eV of predicting none, and had the right sign in only 12 of 23 pairs that differ by 0.2 eV or more. Most compounds, and interface energies, are unchecked. The calculated gaps are 0.11 to 0.14 eV under the measured ones in Hara's thesis (Kyoto University). So these values are this method's, and aren't known to be a real contact's.", "properties": {}}, "notes": ["on this polar face the barrier is rough, as the potential's slope in the semiconductor's middle is followed in a straight line to the face", "every interface is clean and at 0 K; the search lets the outer 3 to 4 Å of each crystal mix, which for a reactive metal can take up most or all of the contact, as that may be only 11 Å thick", "the search is short and can miss the lowest arrangement, and the barriers have no image lowering or band bending", "the k-mesh is shifted to leave out the zone's centre, so states at a band's very edge aren't sampled; a negative barrier means that the Fermi level lies in the band, and its size is rough", "VASP supplied the band edges' small steps from the k-mesh to the true extrema, and the spin–orbit shift", "the search could add or remove outer atoms, so the element that meets the contact needn't be the one that usually ends this face"], "caution": "Some of these results are doubtful; see the notes after them.", "electron_barrier_eV": 2.12, "hole_barrier_eV": 1.01, "hse06_band_gap_eV": 3.14, "interface_energy_J_per_m2": 1.67, "interface_energy_with_no_reservoir_J_per_m2": 2.04, "values_are": "means over the cells", "cells_without_a_result": 0, "barrier_standard_error_eV": 0.19, "barrier_standard_error_is": "from the 0.27 eV by which such a contact's cells usually scatter", "chemical_potentials_against_the_elements_eV": {"Si": -0.36, "C": -0.36, "La": -0.94, "Zn": -0.23}, "cells": [{"contact_face": "(001)", "contact_strains_percent": [4.3, -2.1], "area_angstrom2": 32.8, "formula": "C32La6Si35Zn22", "electron_barrier_eV": 2.29, "hole_barrier_eV": 0.84, "interface_energy_J_per_m2": 1.46, "rough_electron_barrier_at_the_opposite_face_eV": 1.38, "k_mesh": [6, 6, 1], "largest_force_eV_per_angstrom": 0.082, "relaxation_settled": true, "thickest_mixed_layer_angstrom": 0.0, "contact_atoms": 28, "contact_atoms_over_3.6_angstrom_from_the_semiconductors": 20, "structure_from_the_learned_potential": {"lattice_angstrom": [[6.152, 0.0, 0.0], [3.076, 5.327, 0.0], [2.902, 1.631, 38.424]], "species": ["Zn", "Zn", "Zn", "La", "Zn", "Zn", "Si", "Si", "Si", "Si", "C", "C", "C", "C", "Si", "Si", "Si", "Si", "C", "C", "C", "C", "Si", "Si", "Si", "Si", "C", "C", "C", "C", "Si", "Si", "Si", "Si", "C", "C", "C", "C", "Si", "Si", "Si", "Si", "C", "C", "C", "C", "Si", "Si", "Si", "Si", "C", "C", "C", "C", "Si", "Si", "Si", "Si", "C", "C", "C", "C", "Si", "Si", "Si", "Si", "C", "C", "C", "C", "Si", "Si", "Si", "La", "Zn", "Zn", "Zn", "Zn", "Zn", "La", "Zn", "Zn", "Zn", "La", "Zn", "Zn", "Zn", "Zn", "Zn", "La", "Zn", "Zn", "Zn", "La", "Zn"], "cartesian_positions_angstrom": [[4.551, 1.009, -14.677], [1.919, 1.044, -14.536], [3.334, 5.26, -13.034], [6.084, 3.507, -13.005], [2.864, 2.81, -12.711], [4.324, 0.889, -12.231], [1.586, 2.657, -10.448], [0.007, 0.016, -10.415], [4.56, 2.645, -10.368], [3.076, 0.015, -10.361], [6.151, 3.534, -9.855], [1.541, 0.9, -9.77], [3.07, 3.578, -9.74], [4.622, 0.885, -9.699], [6.153, 3.547, -7.902], [1.539, 0.895, -7.877], [3.073, 3.56, -7.862], [4.615, 0.89, -7.838], [4.622, 4.442, -7.268], [6.157, 1.784, -7.255], [7.68, 4.435, -7.253], [3.073, 1.783, -7.249], [3.075, 1.779, -5.35], [4.617, 4.442, -5.359], [6.154, 1.781, -5.352], [7.686, 4.438, -5.351], [4.615, 0.889, -4.726], [6.15, 3.553, -4.721], [1.538, 0.889, -4.724], [3.077, 3.555, -4.726], [4.614, 0.888, -2.832], [6.152, 3.552, -2.832], [1.538, 0.888, -2.832], [3.076, 3.552, -2.832], [0.0, 0.0, -2.209], [7.69, 2.664, -2.209], [6.152, 5.327, -2.209], [4.614, 2.664, -2.209], [0.0, 0.0, -0.315], [7.69, 2.664, -0.315], [6.152, 5.327, -0.315], [4.614, 2.664, -0.315], [4.614, 0.888, 0.315], [6.152, 3.552, 0.315], [1.538, 0.888, 0.315], [3.076, 3.552, 0.315], [4.614, 0.888, 2.203], [6.152, 3.552, 2.203], [1.538, 0.888, 2.203], [3.076, 3.552, 2.203], [3.076, 1.776, 2.826], [4.614, 4.44, 2.826], [6.152, 1.776, 2.826], [7.69, 4.44, 2.826], [3.076, 1.775, 4.727], [4.614, 4.439, 4.728], [6.151, 1.775, 4.728], [7.689, 4.439, 4.728], [4.613, 0.887, 5.346], [6.151, 3.55, 5.348], [1.538, 0.887, 5.346], [3.076, 3.55, 5.374], [1.576, 0.862, 7.245], [4.575, 0.863, 7.247], [6.15, 3.592, 7.25], [3.075, 3.548, 7.286], [6.151, 0.013, 7.839], [7.677, 2.653, 7.843], [4.624, 2.653, 7.845], [3.075, -0.003, 7.889], [6.153, 0.358, 9.693], [7.372, 2.475, 9.702], [4.935, 2.477, 9.706], [3.075, 0.006, 10.592], [3.068, 3.623, 10.981], [4.857, 2.583, 12.359], [7.434, 2.574, 12.358], [3.073, 1.414, 13.644], [6.15, 4.257, 13.707], [3.076, 5.217, 13.722], [4.764, 2.656, 15.161], [7.532, 2.656, 15.16], [6.144, 1.093, 16.613], [3.072, 0.132, 16.628], [3.073, 3.861, 16.622], [4.789, 2.663, 18.106], [7.495, 2.671, 18.088], [3.054, 1.47, 19.559], [6.147, 4.263, 19.568], [3.068, 5.182, 19.515], [4.782, 2.658, 20.992], [7.486, 2.657, 21.01], [6.113, 1.029, 22.4], [3.06, 0.128, 22.529], [3.085, 3.855, 22.446]]}, "structure_relaxed_in_r2scan": {"lattice_angstrom": [[6.152, 0.0, 0.0], [3.076, 5.327, 0.0], [2.955, 1.595, 38.598]], "species": ["Zn", "Zn", "Zn", "La", "Zn", "Zn", "Si", "Si", "Si", "Si", "C", "C", "C", "C", "Si", "Si", "Si", "Si", "C", "C", "C", "C", "Si", "Si", "Si", "Si", "C", "C", "C", "C", "Si", "Si", "Si", "Si", "C", "C", "C", "C", "Si", "Si", "Si", "Si", "C", "C", "C", "C", "Si", "Si", "Si", "Si", "C", "C", "C", "C", "Si", "Si", "Si", "Si", "C", "C", "C", "C", "Si", "Si", "Si", "Si", "C", "C", "C", "C", "Si", "Si", "Si", "La", "Zn", "Zn", "Zn", "Zn", "Zn", "La", "Zn", "Zn", "Zn", "La", "Zn", "Zn", "Zn", "Zn", "Zn", "La", "Zn", "Zn", "Zn", "La", "Zn"], "cartesian_positions_angstrom": [[4.566, 0.982, -14.695], [1.846, 1.037, -14.572], [3.302, 5.198, -12.977], [6.04, 3.486, -13.029], [2.816, 2.729, -12.784], [4.314, 0.886, -12.243], [1.609, 2.664, -10.465], [0.024, 0.022, -10.426], [4.554, 2.638, -10.37], [3.09, 0.022, -10.371], [6.154, 3.531, -9.876], [1.557, 0.909, -9.769], [3.077, 3.583, -9.728], [4.634, 0.882, -9.69], [6.154, 3.546, -7.903], [1.548, 0.899, -7.877], [3.077, 3.562, -7.858], [4.62, 0.889, -7.832], [4.627, 4.445, -7.261], [6.162, 1.783, -7.249], [7.682, 4.434, -7.248], [3.08, 1.785, -7.238], [3.077, 1.78, -5.348], [4.622, 4.442, -5.356], [6.158, 1.782, -5.35], [7.686, 4.437, -5.35], [4.617, 0.889, -4.727], [6.152, 3.553, -4.72], [1.54, 0.889, -4.724], [3.079, 3.557, -4.727], [4.614, 0.888, -2.832], [6.152, 3.552, -2.832], [1.538, 0.888, -2.832], [3.076, 3.552, -2.832], [0.0, 0.0, -2.209], [7.69, 2.664, -2.209], [6.152, 5.327, -2.209], [4.614, 2.664, -2.209], [0.0, 0.0, -0.315], [7.69, 2.664, -0.315], [6.152, 5.327, -0.315], [4.614, 2.664, -0.315], [4.614, 0.888, 0.315], [6.152, 3.552, 0.315], [1.538, 0.888, 0.315], [3.076, 3.552, 0.315], [4.614, 0.888, 2.203], [6.152, 3.552, 2.203], [1.538, 0.888, 2.203], [3.076, 3.552, 2.203], [3.076, 1.776, 2.826], [4.614, 4.44, 2.826], [6.152, 1.776, 2.826], [7.69, 4.44, 2.826], [3.075, 1.772, 4.721], [4.612, 4.435, 4.72], [6.151, 1.771, 4.721], [7.69, 4.435, 4.72], [4.613, 0.882, 5.336], [6.151, 3.547, 5.334], [1.537, 0.882, 5.337], [3.075, 3.546, 5.367], [1.575, 0.854, 7.228], [4.574, 0.854, 7.227], [6.15, 3.59, 7.223], [3.074, 3.543, 7.271], [6.15, 0.004, 7.836], [7.672, 2.646, 7.825], [4.627, 2.646, 7.823], [3.074, -0.01, 7.885], [6.148, 0.367, 9.689], [7.353, 2.466, 9.668], [4.944, 2.464, 9.667], [3.068, 0.03, 10.603], [3.071, 3.563, 10.932], [4.874, 2.62, 12.386], [7.421, 2.632, 12.401], [3.071, 1.438, 13.642], [6.141, 4.298, 13.727], [3.066, 5.201, 13.721], [4.776, 2.678, 15.21], [7.521, 2.67, 15.186], [6.148, 1.117, 16.656], [3.067, 0.188, 16.654], [3.068, 3.911, 16.656], [4.784, 2.671, 18.116], [7.502, 2.678, 18.119], [3.066, 1.461, 19.642], [6.153, 4.22, 19.619], [3.067, 5.154, 19.587], [4.785, 2.674, 21.104], [7.493, 2.651, 21.121], [6.101, 1.045, 22.513], [3.058, 0.134, 22.653], [3.092, 3.878, 22.546]]}}, {"contact_face": "(130)", "contact_strains_percent": [2.0, -0.6], "area_angstrom2": 65.5, "formula": "C64La11Si69Zn39", "electron_barrier_eV": 1.95, "hole_barrier_eV": 1.18, "interface_energy_J_per_m2": 1.88, "rough_electron_barrier_at_the_opposite_face_eV": 1.06, "k_mesh": [4, 4, 1], "largest_force_eV_per_angstrom": 0.109, "relaxation_settled": true, "thickest_mixed_layer_angstrom": 1.7, "contact_atoms": 50, "contact_atoms_over_3.6_angstrom_from_the_semiconductors": 30, "structure_from_the_learned_potential": {"lattice_angstrom": [[6.152, 0.0, 0.0], [0.0, 10.655, 0.0], [-1.588, 4.695, 36.236]], "species": ["Zn", "La", "Zn", "Zn", "Zn", "Zn", "La", "Zn", "Zn", "Zn", "La", "Zn", "Zn", "Zn", "Si", "Si", "Si", "Si", "Si", "Si", "Si", "Si", "C", "C", "C", "C", "C", "C", "C", "C", "Si", "Si", "Si", "Si", "Si", "Si", "Si", "Si", "C", "C", "C", "C", "C", "C", "C", "C", "Si", "Si", "Si", "Si", "Si", "Si", "Si", "Si", "C", "C", "C", "C", "C", "C", "C", "C", "Si", "Si", "Si", "Si", "Si", "Si", "Si", "Si", "C", "C", "C", "C", "C", "C", "C", "C", "Si", "Si", "Si", "Si", "Si", "Si", "Si", "Si", "C", "C", "C", "C", "C", "C", "C", "C", "Si", "Si", "Si", "Si", "Si", "Si", "Si", "Si", "C", "C", "C", "C", "C", "C", "C", "C", "Si", "Si", "Si", "Si", "Si", "Si", "Si", "Si", "C", "C", "C", "C", "C", "C", "C", "C", "Si", "Si", "Si", "Si", "Si", "Si", "Si", "Si", "C", "C", "C", "C", "C", "C", "C", "C", "Zn", "Si", "Si", "Si", "Si", "Zn", "La", "La", "Si", "Zn", "Zn", "Zn", "La", "Zn", "Zn", "Zn", "Zn", "Zn", "Zn", "La", "Zn", "Zn", "La", "Zn", "Zn", "Zn", "Zn", "Zn", "Zn", "La", "Zn", "Zn", "La", "Zn", "Zn", "Zn", "Zn", "Zn", "Zn", "La", "Zn"], "cartesian_positions_angstrom": [[3.079, 8.018, -15.152], [3.085, 0.698, -15.07], [4.787, 5.915, -15.129], [1.379, 5.912, -15.128], [3.087, 4.026, -14.73], [0.007, 0.143, -13.766], [0.007, 3.441, -13.199], [4.679, 8.908, -13.06], [1.483, 8.906, -13.063], [0.002, 6.654, -13.0], [3.081, 6.408, -12.671], [3.079, 3.165, -12.436], [1.804, 0.902, -12.283], [4.369, 0.909, -12.284], [0.002, 5.393, -10.552], [4.612, 8.048, -10.482], [1.544, 8.047, -10.48], [1.562, 2.67, -10.371], [4.594, 2.669, -10.371], [0.001, 0.006, -10.418], [3.079, 10.652, -10.307], [3.078, 5.203, -10.215], [0.002, 3.593, -9.872], [1.545, 6.232, -9.836], [4.61, 6.232, -9.835], [0.002, 8.887, -9.804], [3.078, 8.889, -9.766], [4.628, 0.896, -9.727], [1.525, 0.896, -9.73], [3.078, 3.477, -9.622], [0.001, 3.575, -7.907], [4.613, 6.227, -7.904], [1.539, 6.227, -7.904], [0.001, 8.885, -7.894], [3.077, 8.88, -7.876], [4.62, 0.886, -7.836], [1.534, 0.886, -7.837], [3.077, 3.526, -7.78], [0.0, 7.109, -7.286], [3.076, 7.104, -7.275], [0.0, 1.8, -7.261], [4.623, 4.452, -7.264], [1.529, 4.452, -7.264], [4.619, 9.763, -7.256], [1.534, 9.763, -7.257], [3.076, 1.752, -7.212], [3.076, 7.104, -5.363], [4.617, 9.764, -5.352], [3.076, 1.768, -5.326], [4.622, 4.448, -5.354], [0.001, 7.105, -5.366], [1.536, 9.764, -5.352], [0.001, 1.787, -5.348], [1.531, 4.448, -5.354], [4.615, 6.22, -4.732], [0.0, 8.876, -4.728], [4.62, 0.886, -4.722], [0.0, 3.557, -4.723], [1.537, 6.22, -4.732], [3.076, 8.879, -4.73], [1.533, 0.886, -4.722], [3.076, 3.557, -4.731], [4.614, 6.215, -2.832], [0.0, 8.879, -2.832], [4.614, 0.888, -2.832], [0.0, 3.552, -2.832], [1.538, 6.215, -2.832], [3.076, 8.879, -2.832], [1.538, 0.888, -2.832], [3.076, 3.552, -2.832], [6.152, 5.327, -2.209], [1.538, 7.991, -2.209], [0.0, 0.0, -2.209], [1.538, 2.664, -2.209], [3.076, 5.327, -2.209], [4.614, 7.991, -2.209], [3.076, 10.655, -2.209], [4.614, 2.664, -2.209], [6.152, 5.327, -0.315], [1.538, 7.991, -0.315], [0.0, 0.0, -0.315], [1.538, 2.664, -0.315], [3.076, 5.327, -0.315], [4.614, 7.991, -0.315], [3.076, 10.655, -0.315], [4.614, 2.664, -0.315], [4.614, 6.215, 0.315], [0.0, 8.879, 0.315], [4.614, 0.888, 0.315], [0.0, 3.552, 0.315], [1.538, 6.215, 0.315], [3.076, 8.879, 0.315], [1.538, 0.888, 0.315], [3.076, 3.552, 0.315], [4.614, 6.215, 2.203], [0.0, 8.879, 2.203], [4.614, 0.888, 2.203], [0.0, 3.552, 2.203], [1.538, 6.215, 2.203], [3.076, 8.879, 2.203], [1.538, 0.888, 2.203], [3.076, 3.552, 2.203], [3.076, 7.103, 2.826], [4.614, 9.767, 2.826], [3.076, 1.776, 2.826], [4.614, 4.44, 2.826], [0.0, 7.103, 2.826], [1.538, 9.767, 2.826], [0.0, 1.776, 2.826], [1.538, 4.44, 2.826], [3.086, 7.101, 4.731], [4.62, 9.756, 4.733], [3.076, 1.772, 4.728], [4.607, 4.456, 4.715], [-0.003, 7.105, 4.734], [1.539, 9.756, 4.733], [-0.006, 1.77, 4.723], [1.535, 4.445, 4.706], [4.616, 6.217, 5.373], [0.006, 8.879, 5.383], [4.608, 0.87, 5.378], [-0.009, 3.558, 5.298], [1.543, 6.216, 5.34], [3.08, 8.878, 5.363], [1.537, 0.879, 5.355], [3.069, 3.556, 5.339], [-0.007, 3.589, 7.164], [1.526, 6.202, 7.227], [3.055, 3.574, 7.231], [1.52, 0.907, 7.242], [3.127, 8.837, 7.264], [4.605, 0.885, 7.284], [6.126, 8.849, 7.308], [4.643, 6.249, 7.315], [4.59, 2.666, 7.792], [1.49, 2.676, 7.805], [0.016, 5.324, 7.841], [3.082, 5.343, 7.859], [1.554, 7.977, 7.854], [4.625, 7.994, 7.931], [0.008, -0.003, 7.91], [3.049, 10.647, 7.924], [5.72, 2.657, 9.428], [2.909, 5.525, 9.753], [2.827, 10.146, 9.751], [1.778, 7.964, 9.733], [0.266, 0.016, 9.801], [0.51, 5.14, 9.844], [2.665, 2.445, 10.081], [4.769, 7.748, 10.691], [4.631, 4.473, 11.072], [4.469, 0.134, 11.508], [6.022, 2.024, 11.625], [1.566, 7.02, 11.956], [1.481, 10.122, 12.553], [0.154, 5.068, 12.732], [2.892, 4.926, 12.757], [1.466, 2.882, 13.208], [4.563, 9.553, 13.628], [3.049, 7.532, 13.912], [6.139, 7.572, 13.938], [4.481, 2.358, 14.129], [4.597, 5.656, 14.495], [1.471, 1.682, 15.307], [1.5, 5.045, 15.6], [6.17, 10.285, 15.431], [2.963, 10.316, 15.423], [1.52, 8.294, 15.861], [4.563, 4.465, 16.605], [3.06, 2.534, 17.089], [6.069, 2.547, 17.075], [4.578, 7.793, 16.86], [4.577, 0.556, 17.112], [1.494, 7.214, 18.116], [1.495, 10.562, 18.385], [6.074, 5.192, 18.443], [3.068, 5.196, 18.447], [1.489, 3.204, 18.894], [4.569, 9.994, 19.15], [3.187, 8.019, 19.842], [5.955, 8.022, 19.848], [4.569, 2.659, 20.093], [4.573, 6.001, 20.311]]}, "structure_relaxed_in_r2scan": {"lattice_angstrom": [[6.152, 0.0, 0.0], [0.0, 10.655, 0.0], [-1.577, 4.624, 36.449]], "species": ["Zn", "La", "Zn", "Zn", "Zn", "Zn", "La", "Zn", "Zn", "Zn", "La", "Zn", "Zn", "Zn", "Si", "Si", "Si", "Si", "Si", "Si", "Si", "Si", "C", "C", "C", "C", "C", "C", "C", "C", "Si", "Si", "Si", "Si", "Si", "Si", "Si", "Si", "C", "C", "C", "C", "C", "C", "C", "C", "Si", "Si", "Si", "Si", "Si", "Si", "Si", "Si", "C", "C", "C", "C", "C", "C", "C", "C", "Si", "Si", "Si", "Si", "Si", "Si", "Si", "Si", "C", "C", "C", "C", "C", "C", "C", "C", "Si", "Si", "Si", "Si", "Si", "Si", "Si", "Si", "C", "C", "C", "C", "C", "C", "C", "C", "Si", "Si", "Si", "Si", "Si", "Si", "Si", "Si", "C", "C", "C", "C", "C", "C", "C", "C", "Si", "Si", "Si", "Si", "Si", "Si", "Si", "Si", "C", "C", "C", "C", "C", "C", "C", "C", "Si", "Si", "Si", "Si", "Si", "Si", "Si", "Si", "C", "C", "C", "C", "C", "C", "C", "C", "Zn", "Si", "Si", "Si", "Si", "Zn", "La", "La", "Si", "Zn", "Zn", "Zn", "La", "Zn", "Zn", "Zn", "Zn", "Zn", "Zn", "La", "Zn", "Zn", "La", "Zn", "Zn", "Zn", "Zn", "Zn", "Zn", "La", "Zn", "Zn", "La", "Zn", "Zn", "Zn", "Zn", "Zn", "Zn", "La", "Zn"], "cartesian_positions_angstrom": [[3.074, 8.023, -15.207], [3.077, 0.769, -15.199], [4.701, 5.845, -15.237], [1.459, 5.843, -15.235], [3.08, 3.979, -14.682], [0.004, 0.206, -13.852], [0.004, 3.457, -13.321], [4.692, 8.924, -13.074], [1.461, 8.921, -13.083], [0.002, 6.697, -13.26], [3.078, 6.384, -12.679], [3.081, 3.147, -12.408], [1.774, 0.862, -12.324], [4.389, 0.86, -12.322], [0.001, 5.362, -10.582], [4.599, 8.051, -10.51], [1.554, 8.051, -10.509], [1.56, 2.672, -10.383], [4.595, 2.672, -10.382], [-0.002, 0.009, -10.402], [3.078, 10.666, -10.319], [3.076, 5.166, -10.23], [0.002, 3.582, -9.831], [1.553, 6.227, -9.86], [4.6, 6.227, -9.861], [0.001, 8.878, -9.82], [3.076, 8.9, -9.77], [4.628, 0.899, -9.716], [1.524, 0.897, -9.722], [3.077, 3.465, -9.595], [0.001, 3.572, -7.901], [4.61, 6.226, -7.926], [1.542, 6.226, -7.925], [0.001, 8.879, -7.91], [3.077, 8.886, -7.883], [4.62, 0.89, -7.831], [1.533, 0.889, -7.833], [3.077, 3.525, -7.768], [0.001, 7.103, -7.295], [3.076, 7.107, -7.28], [0.001, 1.798, -7.242], [4.622, 4.456, -7.253], [1.532, 4.456, -7.253], [4.621, 9.763, -7.254], [1.532, 9.763, -7.254], [3.076, 1.753, -7.196], [3.076, 7.104, -5.369], [4.618, 9.763, -5.354], [3.076, 1.765, -5.321], [4.622, 4.451, -5.353], [0.0, 7.104, -5.373], [1.535, 9.763, -5.354], [0.001, 1.787, -5.343], [1.531, 4.451, -5.353], [4.615, 6.222, -4.732], [0.0, 8.874, -4.73], [4.62, 0.884, -4.717], [0.0, 3.557, -4.719], [1.538, 6.222, -4.732], [3.076, 8.878, -4.731], [1.532, 0.884, -4.717], [3.076, 3.555, -4.729], [4.614, 6.215, -2.832], [0.0, 8.879, -2.832], [4.614, 0.888, -2.832], [0.0, 3.552, -2.832], [1.538, 6.215, -2.832], [3.076, 8.879, -2.832], [1.538, 0.888, -2.832], [3.076, 3.552, -2.832], [6.152, 5.327, -2.209], [1.538, 7.991, -2.209], [0.0, 0.0, -2.209], [1.538, 2.664, -2.209], [3.076, 5.327, -2.209], [4.614, 7.991, -2.209], [3.076, 10.655, -2.209], [4.614, 2.664, -2.209], [6.152, 5.327, -0.315], [1.538, 7.991, -0.315], [0.0, 0.0, -0.315], [1.538, 2.664, -0.315], [3.076, 5.327, -0.315], [4.614, 7.991, -0.315], [3.076, 10.655, -0.315], [4.614, 2.664, -0.315], [4.614, 6.215, 0.315], [0.0, 8.879, 0.315], [4.614, 0.888, 0.315], [0.0, 3.552, 0.315], [1.538, 6.215, 0.315], [3.076, 8.879, 0.315], [1.538, 0.888, 0.315], [3.076, 3.552, 0.315], [4.614, 6.215, 2.203], [0.0, 8.879, 2.203], [4.614, 0.888, 2.203], [0.0, 3.552, 2.203], [1.538, 6.215, 2.203], [3.076, 8.879, 2.203], [1.538, 0.888, 2.203], [3.076, 3.552, 2.203], [3.076, 7.103, 2.826], [4.614, 9.767, 2.826], [3.076, 1.776, 2.826], [4.614, 4.44, 2.826], [0.0, 7.103, 2.826], [1.538, 9.767, 2.826], [0.0, 1.776, 2.826], [1.538, 4.44, 2.826], [3.086, 7.106, 4.727], [4.618, 9.759, 4.733], [3.074, 1.774, 4.727], [4.603, 4.459, 4.712], [-0.006, 7.11, 4.732], [1.537, 9.76, 4.734], [-0.01, 1.771, 4.721], [1.532, 4.449, 4.703], [4.614, 6.219, 5.368], [0.005, 8.882, 5.383], [4.606, 0.872, 5.373], [-0.013, 3.561, 5.291], [1.542, 6.221, 5.334], [3.077, 8.879, 5.361], [1.534, 0.883, 5.35], [3.065, 3.56, 5.334], [-0.02, 3.596, 7.148], [1.524, 6.21, 7.218], [3.049, 3.574, 7.217], [1.513, 0.909, 7.236], [3.12, 8.835, 7.261], [4.599, 0.89, 7.28], [6.12, 8.852, 7.312], [4.643, 6.257, 7.303], [4.581, 2.669, 7.804], [1.477, 2.679, 7.818], [0.017, 5.33, 7.828], [3.08, 5.343, 7.845], [1.546, 7.979, 7.867], [4.619, 7.997, 7.94], [0.004, 0.006, 7.912], [3.042, 10.643, 7.915], [5.822, 2.681, 9.39], [2.931, 5.623, 9.72], [2.833, 10.148, 9.741], [1.794, 7.934, 9.765], [0.227, 0.089, 9.797], [0.513, 5.183, 9.845], [2.733, 2.482, 10.056], [4.806, 7.754, 10.755], [4.651, 4.535, 11.048], [4.49, 0.178, 11.463], [5.978, 2.15, 11.64], [1.555, 7.003, 12.091], [1.478, 10.105, 12.519], [0.195, 4.977, 12.734], [2.91, 4.904, 12.754], [1.529, 2.808, 13.232], [4.576, 9.605, 13.588], [3.1, 7.603, 13.958], [6.116, 7.637, 13.99], [4.51, 2.252, 14.224], [4.638, 5.665, 14.456], [1.493, 1.619, 15.411], [1.506, 5.039, 15.614], [6.162, 10.202, 15.456], [2.994, 10.209, 15.452], [1.521, 8.229, 15.913], [4.57, 4.454, 16.591], [3.09, 2.553, 17.198], [6.069, 2.559, 17.181], [4.581, 7.712, 16.972], [4.582, 0.518, 17.154], [1.51, 7.096, 18.198], [1.51, 10.529, 18.414], [6.031, 5.08, 18.501], [3.122, 5.064, 18.522], [1.498, 3.181, 19.018], [4.583, 9.975, 19.27], [3.137, 8.024, 19.967], [6.025, 8.017, 19.964], [4.575, 2.522, 20.298], [4.574, 6.003, 20.361]]}}], "notes_on_the_results": {"notes": ["in 1 of its 2 cells the two crystals have mixed, so the interface isn't abrupt: the barrier there is that of the mixed layer found, and not of the contact's own crystal and face, and the interface energy includes the heat of that reaction, as far as this thin cell and short search let it go", "the search could add or remove atoms at the chemical potentials given, as if from a reservoir, and the interface energy includes what that gained; had the two crystals been their only source, with pure elements left over, the same cells would give 2.04 J/m², or less if those elements reacted in turn"]}, "run_times": ["structure search with the learned potential PET-MAD, 2 runs (95 to 183 atoms): 545 to 1,024 s each on 16 vCPUs (AMD EPYC).", "r²SCAN relaxation in our DFT code, 2 runs (95 to 183 atoms): 165 to 222 s each on 16 vCPUs (AMD EPYC, Intel Xeon).", "r²SCAN single point in our DFT code (95 atoms): 643 s on 16 vCPUs (Intel Xeon).", "r²SCAN single point in our DFT code (183 atoms): 147 s on 16 vCPUs (AMD EPYC)."]}